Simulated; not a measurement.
{"formula": "Hf2Mn3Si4", "space_group": "P2_1/c", "property": "relaxed structure and formation energy", "method": {"name": "r²SCAN", "program": "dft", "known_error": "On magnetic metals in our tests, it missed measured formation enthalpies by 0.08 eV per atom and volumes by 2% on average. Its competing phases and elements may have used any of our builds. Put on one zero, their energies agreed within 0.13 meV per atom in nine of ten, but about one magnetic run in fifty ended in another state."}, "notes": ["A learned potential took the relaxation's first steps, and DFT finished it. No distortion of lower symmetry was looked for, except any that an order of spins or orbitals brings, so the crystal may be unstable against one.", "The values with spin–orbit coupling rest on a further run, with no atom moved and the spins started along c. All the others leave it out.", "The hull is built from a list of measured and predicted phases of these elements, in the same method. Most of those were relaxed by a learned potential and then loosely by DFT, which in a few left the potential's cell as it was.", "In our tests the cohesive energies of 22 transition metals missed by 0.4 eV per atom on average, and a compound carries its elements' errors in proportion.", "The states at the Fermi level are averaged over about 0.1 eV.", "A label such as Mn1 counts that element's sites, in the structure's order.", "The formation energy is relative to hcp Hf, antiferromagnetic δ-Mn (lower in r²SCAN than its usual form) and diamond Si.", "r²SCAN can give a metal moments that are too large, or that the real one lacks, and can choose the wrong order."], "values": {"formation_energy_eV_per_atom": -0.583, "energy_above_hull_meV_per_atom": 11, "cohesive_energy_eV_per_atom": 5.15, "band_gap_eV": 0.0, "states_at_fermi_level_per_eV_per_atom": 0.47, "unenhanced_sommerfeld_coefficient_mJ_per_K2_per_mol_of_atoms": 1.1, "density_g_per_cm3": 8.1, "volume_Å3_per_atom": 14.45, "magnetic_order": "antiferromagnetic", "kind_of_order_is_decided_in_this_method": true, "net_moment_μB_per_formula_unit": 0.0, "formation_energy_with_spin_orbit_eV_per_atom": -0.583, "band_gap_with_spin_orbit_eV": 0.0, "states_at_fermi_level_with_spin_orbit_per_eV_per_atom": 0.47, "dimensions_of_bonding": 3, "is_polar": false, "nearest_neighbours_Å": {"Mn–Si": 2.39, "Si–Si": 2.41, "Hf–Si": 2.66}, "neighbours": {"Hf": "7 Si at 2.66 to 2.82 Å, 4 Mn at 3.04 to 3.10 Å and 3 Hf (1 at 3.26 and 2 at 3.38 Å)", "Mn1": "6 Si (2 at 2.52, 2 at 2.55 and 2 at 2.59 Å), 4 Mn (2 at 2.88 and 2 at 2.92 Å) and 4 Hf (2 at 3.06 and 2 at 3.09 Å)", "Mn2": "6 Si at 2.39 to 2.52 Å, 2 Mn at 2.88 and 2.92 Å and 2 Hf at 3.04 and 3.10 Å", "Si1": "1 Si at 2.41 Å, 5 Mn at 2.43 to 2.59 Å and 3 Hf (1 at 2.66, 1 at 2.73 and 1 at 2.74 Å)", "Si2": "4 Mn at 2.39 to 2.55 Å, 1 Si at 2.50 Å and 4 Hf at 2.67 to 2.82 Å"}, "lowest_mixture_of_other_formulas": [{"formula": "HfMnSi2", "space_group": "Pbam", "share_of_atoms": 0.622, "formation_energy_eV_per_atom": -0.614, "structure_is_from": "the Materials Project"}, {"formula": "HfMnSi", "space_group": "Pnma", "share_of_atoms": 0.2, "formation_energy_eV_per_atom": -0.723, "structure_is_from": "the Materials Project"}, {"formula": "Mn5Si3", "space_group": "P6_3/mcm", "share_of_atoms": 0.178, "formation_energy_eV_per_atom": -0.378, "structure_is_from": "the Materials Project"}], "energy_above_that_mixture_meV_per_atom": 11}, "structure": {"cell": {"a": 6.499, "b": 6.588, "c": 6.454, "beta": 109.78}, "sites": [["Hf", "4e", 0.3095, 0.1727, 0.4397], ["Mn", "2a", 0, 0, 0], ["Mn", "4e", 0.2574, 0.6645, 0.254], ["Si", "4e", 0.0044, 0.6291, 0.8688], ["Si", "4e", 0.4148, 0.5458, 0.6409]], "relaxed_in": "r²SCAN", "before_relaxation": {"source": "a calculated one from the Alexandria database", "space_group": "P2_1/c", "cell": {"a": 6.387, "b": 6.39, "c": 6.449, "beta": 110.5}, "sites": [["Hf", "4e", 0.3101, 0.1697, 0.4429], ["Mn", "2a", 0, 0, 0], ["Mn", "4e", 0.2613, 0.6406, 0.2437], ["Si", "4e", 0.017, 0.643, 0.8688], ["Si", "4e", 0.3983, 0.5568, 0.6292]]}}, "notes_on_the_results": {"notes": ["Another structure of this formula, one built by analogy with a form of Hf₂Ni₃Si₄, in space group Cmce, lies 79 meV per atom above the crystal."]}, "run_times": {"relaxation_and_ground_state": ["The learned potential PET-OMat, first guess at the structure, which DFT may not use (18 atoms): 11 s on 4 vCPUs (AMD EPYC).", "r²SCAN single point (18 atoms, 40 k-points, spin-polarised): 54 s on 4 vCPUs (Intel Xeon).", "r²SCAN single point, 21 runs (spin-polarised): from 19 s (36 atoms, 90 k-points, light settings) to 89 s (18 atoms, 180 k-points, light settings) on 16 vCPUs, summing to 15 min.", "r²SCAN relaxation, 3 runs (spin-polarised): from 60 s (18 atoms, 150 k-points, 6 steps) to 1.9 min (18 atoms, 150 k-points, 5 steps) on 16 vCPUs (Intel Xeon), summing to 4.3 min.", "r²SCAN single point with band energies (36 atoms, 180 k-points, bands at 148 k-points, spin-polarised): 91 s on 16 vCPUs (AMD EPYC).", "r²SCAN single point with density of states (36 atoms, 50 k-points, 400-point k-mesh for the density of states, spin-polarised): 67 s on 16 vCPUs (AMD EPYC).", "r²SCAN+SOC single point with density of states (36 atoms, 50 k-points, 400-point k-mesh for the density of states): 11 min on 16 vCPUs (Intel Xeon).", "Together these used 8.7 vCPU-hours."]}}